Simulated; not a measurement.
{"formula": "Al2SbAs", "space_group": "P-4m2", "property": "Mössbauer parameters", "of": {"nucleus": "121Sb"}, "method": {"name": "r²SCAN+rVV10", "program": "dft", "known_error": "In our tests its isomer shifts missed 16 measured ones by 0.5 mm/s on average, and its quadrupole couplings missed 83 measured ones of various elements, three of them Sb's, by 10% in the median."}, "notes": ["The parameters are for atoms at rest. Velocities are for the γ ray of 37.13 keV. The coupling is eQVzz, for the ground level's tabulated quadrupole moment Q of −543 mb (Stone, IAEA, INDC(NDS)-0833, 2021).", "The isomer shift is against InSb, from the density at the nucleus by a straight line that is fitted to the measured shifts of 16 sites. In our tests that line put InSb itself at +0.47 mm/s, and not at zero. How well it ranks similar crystals hasn't been tested.", "Spin–orbit coupling is left out, which can move the gradients at and beside Sb. In our tests it moved some heavy elements' by next to nothing, and Bi's in Bi₂Se₃ by over half.", "The remaining notes are on the crystal's structure and ground state.", "Without spin–orbit coupling, a narrow gap in r²SCAN+rVV10 of a compound of Sb, Te, Hg or Tl can be too wide as well as too narrow.", "With spin–orbit coupling a gap in r²SCAN+rVV10 is usually too narrow, so it needn't be nearer the real one than the gap without."], "values": {"sites": {"Sb": {"isomer_shift_mm_per_s": 1.65, "quadrupole_coupling_mm_per_s": -1.76, "Vzz_1e21_V_per_m2": 4.0, "asymmetry": 0, "Vzz_axis": "along c"}}}, "structure": {"cell": {"a": 4.177, "c": 5.92}, "sites": [["Al", "2g", 0, 0.5, 0.2692], ["Sb", "1a", 0, 0, 0], ["As", "1c", 0.5, 0.5, 0.5]], "relaxed_in": "r²SCAN+rVV10", "starting_structure": "an ordered model of a disordered alloy, made by putting other elements into a structure from the Materials Project or the Crystallography Open Database and relaxing it with the learned potential PET-OMat"}, "ground_state": {"method": "r²SCAN+rVV10", "program": "dft", "energy_above_hull_meV_per_atom": 37, "magnetic_order": "none"}, "notes_on_the_results": {"notes": ["By Löwdin's projections, Sb's valence shell holds 1.39 s and 3.68 p electrons, of which the p orbital along the axis of Vzz holds 1.21 electrons, and the two across it 1.24 each on average. These counts move charge from anions to cations, so they compare only between sites with like neighbours, and to about 0.03 electron. In our tests an imbalance of under 0.2 electron followed the gradient poorly. In a few test crystals an s electron was worth about −19 mm/s of shift, and a p electron +1."]}, "run_times": {"this_property": ["r²SCAN+rVV10 single point with electric field gradients (4 atoms, 392 k-points): 6 s on 4 vCPUs (AMD EPYC).", "r²SCAN+rVV10 single point (4 atoms, 392 k-points): 8 s on 4 vCPUs (AMD EPYC).", "Together these used 56 vCPU-seconds."]}}